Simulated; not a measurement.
{"formula": "FrRb2I3", "space_group": "P-3m1", "property": "spin–orbit splittings at the band edges", "method": {"name": "r²SCAN with spin–orbit coupling", "program": "dft", "known_error": "In our tests on 11 semiconductors with no atom heavier than tellurium, r²SCAN's split-off energies were typically 5% under the measured ones (in Carrier and Wei, arXiv:cond-mat/0403409), while its gaps are usually too narrow, and its spin splittings have had only one test against measurement (Sakano et al., arXiv:1205.3005)."}, "notes": ["The bands, and so the gap, were made self-consistent with spin–orbit coupling, with no atom moved.", "The crystal has an inversion, which with time reversal keeps every level twofold, so no band's spins are split.", "The remaining notes are on the crystal's structure and ground state.", "Nearly all the compounds of Fr from which the hull is built are copies of like elements' compounds, so a missing competing phase is likelier than usual.", "The gap of a halide in r²SCAN+rVV10 is typically 25 to 35% too narrow, by our tests.", "With spin–orbit coupling a gap in r²SCAN+rVV10 is usually too narrow, so it needn't be nearer the real one than the gap without."], "caution": "Some of these results are doubtful; see the notes after them.", "values": {"r²SCAN_gap_without_the_coupling_eV": 4.34, "r²SCAN_gap_with_the_coupling_eV": 4.02, "valence_top_at": "Γ", "conduction_bottom_at": "Γ", "valence_spin_splitting_meV": 0, "valence_spin_splitting_coefficient_α_eV_Å": 0, "conduction_spin_splitting_meV": 0, "conduction_spin_splitting_coefficient_α_eV_Å": 0}, "structure": {"cell": {"a": 5.261, "c": 13.049}, "sites": [["Fr", "1a", 0, 0, 0], ["Rb", "2d", "1/3", "2/3", 0.3425], ["I", "1b", 0, 0, 0.5], ["I", "2d", "1/3", "2/3", 0.8146]], "relaxed_in": "r²SCAN+rVV10", "starting_structure": "a guess, made by putting other elements into another crystal's structure, with its cell estimated from like compounds, by learned potentials and a fit to DFT's volumes"}, "ground_state": {"method": "r²SCAN+rVV10", "program": "dft", "energy_above_hull_meV_per_atom": 21, "magnetic_order": "none"}, "notes_on_the_results": {"notes": ["Without the coupling, the valence edge at Γ has three levels within 17 meV. With it, the second pair of levels there lies 18 meV lower than the first, and the third 303 meV lower. The closest fit to one threefold level has a split-off energy of 293 meV. That doesn't count as a value, since without the coupling another level lies only 252 meV beyond them, and may be among those pairs.", "Without the coupling, the conduction edge isn't a threefold level that lies clear of the other bands, so it gets no split-off energy."]}, "run_times": {"this_property": ["r²SCAN single point, 2 runs (6 atoms): 11 s (36 k-points) and 11 s (144 k-points) on 4 vCPUs (Intel Xeon).", "r²SCAN single point with band energies, 2 runs (6 atoms, 36 k-points): 13 s (bands at 3 k-points) and 33 s (bands at 51 k-points) on 4 vCPUs (Intel Xeon).", "r²SCAN+SOC single point with band energies (6 atoms, 36 k-points, with a search for the band edges over many further k-points): 28 s on 16 vCPUs (AMD EPYC).", "Together these used 12 vCPU-minutes."]}}